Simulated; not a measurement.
{"formula": "Rb2TcCl4F2", "space_group": "C2/m", "property": "Bader charges", "method": {"name": "r²SCAN+rVV10, with Bader's analysis of the density", "program": "our DFT code", "known_error": "In our tests on over 100 crystals, our DFT code's and VASP's mean charges of an element differed by 0.01 e in the median, and by about 0.3 e at most, in perchlorates, where our DFT code's match a calculation with all the electrons."}, "notes": ["A Bader charge is not an oxidation state: in a salt it's usually smaller, and in an alloy it also counts how the atoms share the space.", "Our own script averages the atoms' charges, and gives any maximum of the density on a bond between two like atoms of a non-metal or metalloid to those atoms.", "The remaining notes are on the crystal's structure and ground state.", "Without a U, the gap in r²SCAN+rVV10 of a compound with moments on an open d shell can be several times too narrow.", "r²SCAN+rVV10 can choose the wrong magnetic order, or give one to a crystal that really has none."], "structure": {"cell": {"a": 11.186, "b": 6.862, "c": 5.602, "beta": 101.32}, "sites": [["Rb", "4i", 0.3306, 0, 0.6742], ["Tc", "2a", 0, 0, 0], ["Cl", "8j", 0.0947, 0.2448, 0.8056], ["F", "4i", 0.1399, 0, 0.2668]], "relaxed_in": "r²SCAN+rVV10", "starting_structure": "a calculated one from the Alexandria database"}, "values": {"mean_charges_e": {"Rb": 0.89, "Tc": 1.98, "Cl": -0.59, "F": -0.69}, "mean_basin_volumes_Å3": {"Rb": 26.1, "Tc": 11.7, "Cl": 28.7, "F": 16.1}}, "ground_state": {"method": "r²SCAN+rVV10", "program": "our DFT code", "energy_above_hull_meV_per_atom": 45, "magnetic_order": "antiferromagnetic"}, "run_times": {"this_property": ["Our DFT code, r²SCAN+rVV10 single point with Bader charges (18 atoms, 126 k-points, spin-polarised): 1.8 min on 16 vCPUs (Intel Xeon)."]}}